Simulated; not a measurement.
{"formula": "Cu6Sn5", "space_group": "C2/c", "property": "vacancy", "of": {"defect": "Cu vacancy", "site": ["Cu", "4e", 0, 0.1613, 0.25], "charge": 0}, "method": {"name": "r²SCAN supercell, relaxed in a fixed cell", "program": "dft", "known_error": "In 25 pure metals the vacancy's energy was 0.3 eV from the measured one on average and up to 1.1 eV off; no alloy or metallic compound was checked, and of magnetic compounds only two oxides, whose O vacancies were 0.3 and 0.9 eV too high."}, "notes": ["It is in a supercell of 66 atoms that repeats every 9.8 Å.", "An element's sites are numbered in the order in which the structure lists them.", "The values leave out spin–orbit coupling.", "The remaining notes are on the crystal's structure and ground state.", "r²SCAN puts grey tin, the reference for Sn, about 0.1 eV per atom too far below white tin, the metal (against the real difference in Mehl et al., arXiv:2010.07168). So a metal's formation energy can be about 0.1 eV too high for each Sn atom, as our fit to measured intermetallics also finds, with a wide scatter. That changes its energy above the hull only where elemental Sn is a competing phase."], "structure": {"cell": {"a": 10.985, "b": 7.276, "c": 9.831, "beta": 98.58}, "sites": [["Cu", "4a", 0, 0, 0], ["Cu", "4e", 0, 0.1613, 0.25], ["Cu", "8f", 0.1013, 0.4749, 0.2034], ["Cu", "8f", 0.1938, 0.0047, 0.8914], ["Sn", "4e", 0, 0.801, 0.25], ["Sn", "8f", 0.1081, 0.3373, 0.4706], ["Sn", "8f", 0.2137, 0.1556, 0.1429]], "relaxed_in": "r²SCAN", "starting_structure": "a measured one from the Crystallography Open Database"}, "values": {"formation_energy_with_its_atom_put_in_its_element_eV": -0.01, "the_same_with_no_atom_moved_eV": 0.29, "element_as": "fcc Cu (space group Fm-3m)", "change_of_net_moment_muB": 0.0}, "ground_state": {"method": "r²SCAN", "program": "dft", "energy_above_hull_meV_per_atom": 19, "magnetic_order": "none"}, "notes_on_the_results": {"notes": ["Of the sites that DFT relaxed, the cheapest is Cu2. Since its energy is below zero, the perfect crystal would give up some Cu to the element.", "Relaxing moves the nearest atoms: 6 Cu by 0.04 Å outwards on average; 5 Sn by 0.17 Å inwards on average.", "A learned potential (PET-OMat) gave DFT its first guesses, and found no other low minimum by pushing the atoms around this vacancy. Also relaxed: Cu3, 0.30 eV higher (its largest move is Sn's 0.13 Å); Cu1, 0.34 eV higher (its largest move is Sn's 0.07 Å); Cu4, 0.46 eV higher (its largest move is Sn's 0.13 Å)."]}, "run_times": {"this_property": ["The learned potential PET-OMat, relaxations of a supercell with a vacancy (65 atoms, 4 defect positions): 47 s on 16 vCPUs (AMD EPYC).", "r²SCAN relaxation in a fixed cell, 5 runs (16 k-points): from 3.2 min (65 atoms, 3 steps) to 14 min (66 atoms, 4 steps) on 16 vCPUs (AMD EPYC), summing to 43 min.", "r²SCAN single point, 14 runs: from 78 s (22 atoms, 405 k-points) to 72 min (65 atoms, 135 k-points) on 16 vCPUs, summing to 2.6 h.", "r²SCAN single point (22 atoms, 48 k-points): 51 s on 4 vCPUs (AMD EPYC).", "Together these used 53 vCPU-hours.", "Its runs, timed or not, include those on the perfect crystal, but not any shared ones behind its element's energy."]}}